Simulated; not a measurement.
{"film": "amorphous In–Ga–Zn oxide (In:Ga:Zn = 3:1:1)", "defect": "an added water molecule", "series": "Water molecules in amorphous In–Ga–Zn oxide (In:Ga:Zn = 3:1:1), from site to site", "method": "Plane-wave PAW DFT in our DFT code, at the one k-point (¼, ¼, ¼) and at the film's own fixed lattice. r²SCAN found the structures, with the middle of a smooth cutoff at 330 eV in the searches and then at 540 eV. HSE06, DD-PBE0 and HISS are single points at those structures, at 510 eV. DD-PBE0 has 1/ε∞ = 0.26 of exact exchange, by the film's calculated ε∞, and HISS is a double range-separated hybrid. An even number of electrons was relaxed without spin, and then tested for a lower magnetic state in r²SCAN, but not in the hybrids. \"HSE06, relaxed\" is no single point, but has each structure converged again in HSE06. At each charge DFT relaxed starting structures about the site. Where a first round of those gave a form of the wanted sort, with an even number of electrons, a learned potential proposed more. The lowest form of that sort was taken, which needn't be the lowest in the cell. Where hops were searched, it then settled, step by step, into any lower minimum that it reaches with its charge kept, either over less than 0.2 eV or, if that minimum is no hop away, by a way no higher than its lowest hop. The film wasn't annealed about it. Only the neutral molecule was searched, whole or split into two hydroxyls. For those, each H in turn was also tried on every O within 6 Å of the chosen one, so they needn't be neighbours. The first starts lay within about 3.5 Å of the chosen O, and were followed wherever they relaxed to. No dispersion correction was added, which would lower a molecule's energy in the film. Its turning and rattling are treated as harmonic vibrations, which is crude in a wide void. A formation energy counts from the free molecule at rest. The edges are from a 2×2×2 mesh through Γ. Electrons that spread over more than a quarter of the atoms are the band's, and give no value. Atoms' charges and spins, lengths and harmonic wavenumbers are r²SCAN's, the last with all but the defect's own atoms held. A free energy adds the ideal gases, those atoms' modes and an O₂'s spin states, less the chosen O's three modes for each O of the film that those atoms include or replace, and no other change in the film's vibrations or edges. To see whether the glass itself had relaxed, each of r²SCAN's forms was undone and relaxed, which can miss a gain. A form one hop away wasn't, and may include one. It's the end of a hop that was recorded, and others may end lower. In, Ga and Zn count as bonded to O, F or N within 2.65, 2.35 and 2.5 Å, and to Cl within 0.35 more. Two anions are bonded within 2.1 Å, or 2.3 with Cl. A metal's count of O leaves out an added O₂. Its bond to O is broken or made if it passes that length by 0.15 Å on both sides. Coordinates are in Å from the middle of the defect's anions, or from the O that has most of a lone hole, as are a form's distances to the chosen site and to other forms. The film's change leaves out any atom that is added or taken out, with its bonds.", "film's_making": "The film is modelled by 8 cubic, periodic and stoichiometric cells of 168 atoms, with no surface and no hydrogen of their own. A learned potential cooled each from a melt, at 10 K/ps from 1,900 to 700 K, at no pressure. r²SCAN relaxed the cells to zero pressure, though a cube keeps a shear stress of about 1 GPa, and aged them: it put a vacancy (neutral, and +2) or a proton at each O, or a hydride beside each metal atom, relaxed, undid that and relaxed again, and kept any form that was over 0.04 eV lower with no O–O or metal–metal bond. A wider search can still find lower ones. A sputtered or ALD film isn't made so, and its structure may differ.", "known_errors": "At 30 sites of ten such defects in three compositions, r²SCAN's search was repeated with up to twice the starts and other random shakes. Of their 55 forms, 51 kept their energy within 0.05 eV. The other four differed by 0.3 to 0.5 eV (20 to 35% of r²SCAN's mean gap), two each way, so a search can miss a lower form. In cells four times as large, relaxed again in r²SCAN at the lower cutoff and with no new search, 55 formation energies moved by 0.13 eV, and 39 levels by 0.12 (root mean squares; both about 9% of that gap). Those of charged added O, of two holes and of two trapped electrons moved by up to 0.5. At the same structures, 16 r²SCAN levels differed in VASP by 0.04 eV, and 47 formation energies by 0.08 (root mean squares; 3 and 6% of that gap).", "lab_check": "No energy or level of this defect in an amorphous film was compared with a measurement, so those and their trends with composition are unchecked. In crystals, the enthalpies of making Zn(OH)₂, GaOOH and In(OH)₃ from their metals' oxides and water vapour were compared with measured ones, at 298 K and with r²SCAN's harmonic modes. HSE06's were 20% off (0.14 eV for each H₂O; a root mean square), within our bar of 0.2 eV, DD-PBE0's 19%, HISS's 18% and r²SCAN's 6%. HSE06's changes between metals were off by 97% of the measured changes (0.2 eV), which misses our bar of 50%, mostly as it binds GaOOH's water too weakly. The other hybrids' were about as far off, and r²SCAN's by 25%.", "cell": {"atoms": "In42 Ga14 Zn14 O98", "side_Å": 13.07, "film's_density_g/cm³": 6.27}, "site": "cell 5, site 159, an O that was chosen beside its cell's widest void", "cell's_gap_eV": {"r²SCAN": 1.24, "HSE06": 2.33, "DD-PBE0": 3.11, "HISS": 3.23, "HSE06, relaxed": 2.39}, "charges": [{"charge": "0", "starting_structures": "166", "it_is": "two hydroxyls", "its_anions": [{"atom": "O", "its_metals_(and_how_many_O_each_has)": "In at 2.20 Å (6 O), In at 2.21 Å (5 O), In at 2.42 Å (5 O)", "Bader_charge_e": -1.3}, {"atom": "O", "its_metals_(and_how_many_O_each_has)": "Ga at 1.88 Å (4 O), In at 2.16 Å (5 O)", "Bader_charge_e": -1.26}], "hydrogen": [{"nearest_O_Å": 0.97, "next_O_Å": 2.0, "between_those_O_Å": 2.6, "nearest_O's_metals": "Ga at 1.88 Å (4 O), In at 2.16 Å (5 O)", "other_H_Å": 7.075, "Bader_charge_e": 0.6}, {"nearest_O_Å": 0.989, "next_O_Å": 1.73, "between_those_O_Å": 2.71, "nearest_O's_metals": "In at 2.20 Å (6 O), In at 2.21 Å (5 O), In at 2.42 Å (5 O)", "other_H_Å": 7.075, "Bader_charge_e": 0.61}], "from_the_chosen_site_Å": 2.63, "film's_change": {"furthest_move": "O by 1.25 Å", "move_over_0.5_Å": "2 O, 1 Ga and 1 Zn", "bonds_broken": "1 In–O and 2 Ga–O", "bonds_made": "1 Ga–O and 2 Zn–O"}, "its_own_atoms'_wavenumbers_cm⁻¹": [3658, 3215, 1097, 1062, 899, 575, 567, 431, 366, 333, 260, 195], "formation_energy_eV": {"r²SCAN": -1.24, "HSE06": -1.02, "DD-PBE0": -1.06, "HISS": -1.39, "HSE06, relaxed": -1.02}, "to_add_for_a_free_energy_eV": {"against": "0.01 bar of H₂O", "100 °C": 0.85}, "lowest_form_of_the_other_sort": {"it_is": "a whole molecule", "its_anions": [{"atom": "O", "its_metals_(and_how_many_O_each_has)": "In at 2.23 Å (6 O)", "Bader_charge_e": -1.28}], "hydrogen": [{"nearest_O_Å": 0.976, "next_O_Å": 1.89, "between_those_O_Å": 2.73, "nearest_O's_metals": "In at 2.23 Å (6 O)", "other_H_Å": 1.522, "Bader_charge_e": 0.61}, {"nearest_O_Å": 1.031, "next_O_Å": 1.43, "between_those_O_Å": 2.41, "nearest_O's_metals": "In at 2.23 Å (6 O)", "other_H_Å": 1.522, "Bader_charge_e": 0.64}], "from_the_chosen_site_Å": 2.51, "film's_change": {"furthest_move": "O by 0.24 Å"}, "atoms_within_3.5_Å_xyz": "O 0.00 0.00 0.00; H -0.31 0.61 0.70; H 0.79 -0.43 0.51; In -1.65 -1.29 -0.77; O 2.11 -0.57 1.02; O -2.62 0.37 0.01; O 0.24 1.49 2.28; O -1.16 0.06 -2.48; O -0.96 -2.57 0.71; In 2.78 -0.52 -0.92; O 2.15 1.20 -1.72; In -2.15 1.79 -1.41; In 2.31 1.50 1.78; In 0.64 1.21 -3.10", "its_own_atoms'_wavenumbers_cm⁻¹": [3542, 2454, 1678, 1084, 636, 620, 450, 226, 215], "formation_energy_eV": {"r²SCAN": -0.38, "HSE06": -0.08, "DD-PBE0": -0.1, "HISS": -0.22, "HSE06, relaxed": -0.08}, "to_add_for_a_free_energy_eV": {"against": "0.01 bar of H₂O", "100 °C": 0.82}}}], "two_hydroxyls_over_the_whole_molecule_eV": {"r²SCAN": -0.86, "HSE06": -0.94, "DD-PBE0": -0.96, "HISS": -1.17, "HSE06, relaxed": -0.94}, "note_on_the_runs": "A run of rough relaxations has up to four, with the time of all and the steps of the longest.", "run_times": ["rough r²SCAN relaxations of a search, in our DFT code, 45 runs (168 to 171 atoms): 86 to 2,369 s each on 4 vCPUs (AMD EPYC, Intel Xeon).", "relaxations with a learned potential, and not DFT (171 atoms): 6 s on one shared H100.", "r²SCAN relaxation and single point, in our DFT code, 3 runs (168 to 171 atoms): 273 to 429 s each on 8 vCPUs (AMD EPYC, Intel Xeon).", "single points in HSE06, DD-PBE0, HISS, with the search for lower states, in our DFT code, 2 runs (171 atoms): 1,099 to 1,449 s each on 16 vCPUs (AMD EPYC).", "HSE06 relaxation and single point, in our DFT code, 2 runs (171 atoms): 690 to 1,045 s each on 16 vCPUs (AMD EPYC).", "r²SCAN force constants by finite differences, in our DFT code, 3 runs (168 to 171 atoms): 581 to 979 s each on 8 vCPUs (AMD EPYC, Intel Xeon).", "the molecule H₂O in each method, with its modes, in our DFT code (3 atoms): 463 s on 8 vCPUs (Intel Xeon).", "rough r²SCAN relaxations of a search, in our DFT code (168 atoms): 42 s on 8 vCPUs (AMD EPYC).", "single points in HSE06, DD-PBE0, HISS, with the search for lower states, in our DFT code (168 atoms): 41 s on one H200.", "HSE06 relaxation and single point, in our DFT code (168 atoms): 20 s on one H200.", "single points in r²SCAN, HSE06, DD-PBE0, HISS, with the search for lower states, in our DFT code (168 atoms): 120 s on one H200.", "single points in HSE06, with the search for lower states, in our DFT code (168 atoms): 38 s on one H200."]}